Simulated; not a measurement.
{"formula": "Ca2Mg4Zn", "space_group": "R-3m", "property": "orbital make-up of the electronic states", "method": {"name": "r²SCAN, with Löwdin's projections of the states", "program": "our DFT code", "known_error": "In our tests on 61 crystals, our DFT code and VASP agreed within 0.05 eV on a centre and 1 point on a share nine times in ten, but another choice of orbitals often changes a share by 10 to 60% of itself, and typically moves a centre by 0.1 eV, or by 0.3 for an early metal's d and 0.7 for a metal's p."}, "notes": ["Our DFT code projects the states on free atoms' orbitals, made orthogonal by Löwdin's method, and our own script averages over energy, so counts and shares are approximate.", "A shell's centre is the mean energy of the middle 80% of its filled states, over all its element's atoms, and its marks are the means around their 10% and 90% points. Its count includes its share of the bonds, so a formally empty shell has one too.", "In our tests against measurement (in arXiv:1505.05245 and arXiv:2007.11150), r²SCAN put the d states of Zn and Cd 1.6 to 3.2 eV too high.", "Energies are from the Fermi level, and states are counted down to −17 eV. A shell may have gaps between its marks, so its centre is a mean and needn't be a level. Weight in a distant band can pull a mark far out, and the centre too.", "Densities of states are of both spins, and are converged to about 5%, except beside narrow peaks and in dips. Those at the Fermi level are averaged over about 0.1 eV, so beside a steep edge they take in its tail.", "The empty d shell of Ca is projected on for the shares, and not for the counts.", "The d shell of Ca is wide enough to take in part of the neighbours' states, so its weight at the Fermi level can be too high."], "caution": "Some of these results are doubtful; see the notes after them.", "structure": {"cell": {"a": 5.25, "c": 22.278}, "sites": [["Ca", "6c", 0, 0, 0.2864], ["Mg", "6c", 0, 0, 0.1319], ["Mg", "6c", 0, 0, 0.4356], ["Zn", "3a", 0, 0, 0]], "relaxed_in": "r²SCAN", "starting_structure": "a calculated one from the Alexandria database"}, "values": {"filled_shells": {"Zn 3d": {"electrons_per_atom": 10.0, "centre_eV": -7.23, "lower_mark_eV": -7.3, "upper_mark_eV": -7.2}}, "states_at_the_fermi_level_per_eV_per_atom": 0.47, "mean_states_per_eV_per_atom_in_ranges_from_the_fermi_level": {"−1.5 to 0 eV": 0.46, "−0.3 to 0 eV": 0.46, "0 to 0.3 eV": 0.51, "0 to 1.5 eV": 0.57}, "shares_at_the_fermi_level_percent": {"Ca 3d": 39, "the rest": 61}, "states_at_the_fermi_level_per_eV_per_atom_of_its_element": {"Ca 3d": 0.65, "Zn 3d": 0.006}}, "ground_state": {"method": "r²SCAN", "program": "our DFT code", "energy_above_hull_meV_per_atom": 98, "magnetic_order": "none"}, "notes_on_the_results": {"notes": ["Within 1.5 eV of the Fermi level the density of states, per eV and atom and averaged over about 0.1 eV, is highest (0.67) at +1.15 eV. Within 1.5 eV of the Fermi level it is lowest (0.36) at −0.35 eV.", "The rest of the states lies in shells that aren't named, such as most elements' outer s, or in no orbital, as between the atoms. At the Fermi level it is so large that the named shells are a poor description. Most metals' empty p shells aren't projected on, so their neighbours' counts and shares take in part of that weight."]}, "run_times": {"this_property": ["Our DFT code, r²SCAN single point with density of states, 2 runs (7 atoms, 8×8×8 k-mesh, 15×15×15 k-mesh for the density of states): 25 to 28 s each on 16 vCPUs (Intel Xeon).", "Of these, the runs added for the analysis of the shells (methods run: r²SCAN) used 7.5 vCPU-minutes.", "Of these, the runs added for the analysis of the Fermi level (methods run: r²SCAN) used 6.7 vCPU-minutes.", "A calculation may also rest on runs that weren't added for it."]}}